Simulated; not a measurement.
{"formula": "Rb2Tl2RhO6", "space_group": "C2/m", "property": "orbital make-up of the electronic states", "method": {"name": "r²SCAN, with Löwdin's projections of the states", "program": "our DFT code", "known_error": "In our tests on 61 crystals, our DFT code and VASP agreed within 0.05 eV on a centre and 1 point on a share nine times in ten, but another choice of orbitals often changes a share by 10 to 60% of itself, and typically moves a centre by 0.1 eV, or by 0.3 for an early metal's d and 0.7 for a metal's p."}, "notes": ["Our DFT code projects the states on free atoms' orbitals, made orthogonal by Löwdin's method, and our own script averages over energy, so counts and shares are approximate.", "A shell's centre is the mean energy of the middle 80% of its filled states, over all its element's atoms, and its marks are the means around their 10% and 90% points. Its count includes its share of the bonds, so a formally empty shell has one too.", "What a shell has below the lowest energy that is counted, as in the 2s bands of N, O and F, is left out, so its count can be short.", "Energies are from the Fermi level, and states are counted down to −12 eV, or −17 for Rb 4p and Tl 6s. A shell may have gaps between its marks, so its centre is a mean and needn't be a level. Weight in a distant band can pull a mark far out, and the centre too.", "Densities of states are of both spins, and are converged to about 5%, except beside narrow peaks and in dips. Those at the Fermi level are averaged over about 0.1 eV, so beside a steep edge they take in its tail.", "The empty d shell of Rb isn't projected on, though those of Ca, Sr and Ba are. So the other atoms' figures take in part of that weight, and can read up to about a fifth higher than they would beside one of those three.", "The rest of the states lies in shells that aren't named, such as most elements' outer s, or in no orbital, as between the atoms. Most metals' empty p shells aren't projected on, so their neighbours' counts and shares take in part of that weight.", "These states are calculated without spin–orbit coupling, which would split Rb 4p and Tl 6p.", "The remaining notes are on the crystal's structure and ground state.", "Without a U, r²SCAN can turn an insulating oxide or halide with moments into a metal.", "The magnetic orders were compared without spin–orbit coupling, which is strong on Rh, and can change which is lowest.", "r²SCAN can give a metal moments that are too large, or that the real one lacks, and can choose the wrong order."], "caution": "The crystal's structure or ground state is in some doubt; see the notes after the results.", "structure": {"cell": {"a": 5.83, "b": 9.904, "c": 6.724, "beta": 107.05}, "sites": [["Rb", "4g", 0, 0.1704, 0], ["Tl", "4h", 0, 0.3354, 0.5], ["Rh", "2c", 0, 0, 0.5], ["O", "4i", 0.2316, 0, 0.3321], ["O", "8j", 0.2022, 0.1466, 0.6681]], "relaxed_in": "r²SCAN", "starting_structure": "a calculated one from the Alexandria database"}, "values": {"filled_shells": {"Rb 4p": {"electrons_per_atom": 5.9, "centre_eV": -10.71, "lower_mark_eV": -11.4, "upper_mark_eV": -10.2}, "Tl 6s": {"electrons_per_atom": 0.9, "centre_eV": -5.41, "lower_mark_eV": -6.5, "upper_mark_eV": -1.5}, "Tl 6p": {"electrons_per_atom": 0.7, "centre_eV": -3.67, "lower_mark_eV": -7.0, "upper_mark_eV": -1.2}, "Rh 4d": {"electrons_per_atom": 6.9, "centre_eV": -3.23, "lower_mark_eV": -5.6, "upper_mark_eV": -0.4}, "O 2p": {"electrons_per_atom": 4.9, "centre_eV": -2.88, "lower_mark_eV": -5.7, "upper_mark_eV": -1.1}}, "states_at_the_fermi_level_per_eV_per_atom": 0.3, "mean_states_per_eV_per_atom_in_ranges_from_the_fermi_level": {"−1.5 to 0 eV": 0.52, "−0.3 to 0 eV": 0.29, "0 to 0.3 eV": 0.25, "0 to 1.5 eV": 0.063}, "shares_at_the_fermi_level_percent": {"Rh 4d": 54, "O 2p": 38, "Tl 6p": 4, "Tl 6s": 1, "the rest": 2}, "states_at_the_fermi_level_per_eV_per_atom_of_its_element": {"Tl 6s": 0.017, "Tl 6p": 0.064, "Rh 4d": 1.8, "O 2p": 0.21}}, "ground_state": {"method": "r²SCAN", "program": "our DFT code", "energy_above_hull_meV_per_atom": 3, "magnetic_order": "ferromagnetic", "kind_of_order_is_decided_in_this_method": false}, "notes_on_the_results": {"notes": ["Within 1.5 eV of the Fermi level the density of states, per eV and atom and averaged over about 0.1 eV, is highest (1.11) at the lower end of that range. Unaveraged, it is under 0.002, as in a gap or a very light band, from about +0.38 to +1.23 eV.", "The remaining notes are on the crystal's structure and ground state.", "The magnetic order is undecided, since the lowest states are too close to rank with confidence.", "The ground state's Fermi level lies about 0.4 eV below a gap of about 0.8 eV, with 1 hole between them for every 11 atoms."]}, "run_times": {"this_property": ["Our DFT code, r²SCAN single point with density of states (11 atoms, 294 k-points, 1,960-point k-mesh for the density of states, spin-polarised): 1.9 min on 16 vCPUs (Intel Xeon)."]}}